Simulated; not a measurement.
{"formula": "Co5(TeO3)4Cl2", "space_group": "C2/c", "property": "altermagnetism and spin splitting", "method": {"name": "r²SCAN+U+rVV10 (U = 2.3 eV on Co)", "program": "dft", "known_error": "Its classing of a given order agreed with a second analysis for all 137 antiferromagnets in our tests, so it is as sure as the calculated order and structure."}, "notes": ["The values leave out spin–orbit coupling.", "The remaining notes are on the crystal's structure and ground state.", "In our tests on oxides, the gap in r²SCAN with a U missed measured ones by 0.5 eV on average, and was about as often too wide as too narrow.", "r²SCAN+U+rVV10 can choose the wrong magnetic order, or give one to a crystal that really has none."], "values": {"is_altermagnet": false, "largest_spin_moment_within_a_sphere_μB": 2.58, "best_other_order_less_best_altermagnet_meV_per_magnetic_atom": -2.0}, "structure": {"cell": {"a": 19.379, "b": 5.252, "c": 16.305, "beta": 124.72}, "sites": [["Co", "4e", 0, 0.2317, 0.25], ["Co", "8f", 0.0076, 0.2216, 0.6168], ["Co", "8f", 0.0925, 0.2173, 0.4748], ["Te", "8f", 0.1307, 0.3143, 0.1424], ["Te", "8f", 0.1504, 0.294, 0.8777], ["Cl", "8f", 0.2422, 0.3217, 0.5979], ["O", "8f", 0.0432, 0.1621, 0.1453], ["O", "8f", 0.0658, 0.49, 0.3677], ["O", "8f", 0.0726, 0.3909, 0.5694], ["O", "8f", 0.0795, 0.0162, 0.8563], ["O", "8f", 0.1006, 0.1422, 0.0241], ["O", "8f", 0.1176, 0.3418, 0.7482]], "relaxed_in": "r²SCAN+U+rVV10 (U = 2.3 eV on Co)", "starting_structure": "a calculated one from the Materials Project"}, "ground_state": {"method": "r²SCAN+U+rVV10", "program": "dft", "energy_above_hull_meV_per_atom": 4, "magnetic_order": "antiferromagnetic"}, "notes_on_the_results": {"notes": ["In the calculated order, spins are parallel out to 2.83 Å, and opposed in all of the Co1–Co3 pairs at 3.03 Å and in all of the Co1–Co2 pairs at 3.28 Å. An element's sites are numbered as they come in the structure. The real crystal's pattern can be another.", "It isn't an altermagnet, since an inversion takes one spin's atoms to the other's, which makes the two spins' bands the same at every k-point. Of the orders that were searched, the best altermagnet lies 2 meV per Co higher. That compares the best order of each sort on the structure and k-points of the search's rougher runs, and so leaves out what each gains by relaxing."]}}